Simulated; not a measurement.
{"formula": "La2Ir4CuSi3", "space_group": "P-4m2", "property": "relaxed structure and formation energy", "method": {"name": "r²SCAN", "program": "our DFT code", "known_error": "On alloys and other crystals with few anions or none in our tests, it missed measured formation enthalpies by 0.05 eV per atom and volumes by 1.5% on average. Its competing phases and elements may have used any of our builds. Put on one zero, their energies agreed within 0.13 meV per atom in nine of ten, but about one magnetic run in fifty ended in another state."}, "notes": ["A learned potential took the relaxation's first steps, and DFT finished it. No distortion of lower symmetry was looked for, except any that an order of spins or orbitals brings, so the crystal may be unstable against one.", "The values with spin–orbit coupling rest on a further run, with no atom moved. All the others leave it out. In our tests on six compounds, our DFT code and VASP differed by 0.01 eV per atom on average in the coupling's effect on the formation energy.", "The hull is built from a list of measured and predicted phases of these elements, in the same method. Most of those were relaxed by a learned potential and then loosely by DFT, which in a few left the potential's cell as it was.", "In our tests the cohesive energies of 22 transition metals missed by 0.4 eV per atom on average, and a compound carries its elements' errors in proportion.", "The states at the Fermi level are averaged over about 0.1 eV.", "A label such as Ir1 counts that element's sites, in the structure's order.", "The formation energy is relative to double hcp La, fcc Ir, fcc Cu and diamond Si.", "Our list of phases has no other structure of this formula, so none was compared."], "structure": {"cell": {"a": 4.17, "c": 10.109}, "sites": [["La", "2g", 0, 0.5, 0.2572], ["Ir", "1a", 0, 0, 0], ["Ir", "1b", 0.5, 0.5, 0], ["Ir", "2g", 0, 0.5, 0.6347], ["Cu", "1c", 0.5, 0.5, 0.5], ["Si", "1d", 0, 0, 0.5], ["Si", "2g", 0, 0.5, 0.8754]], "relaxed_in": "r²SCAN", "before_relaxation": {"source": "a calculated one from the Alexandria database", "space_group": "P-4m2", "cell": {"a": 4.187, "c": 10.181}, "sites": [["La", "2g", 0, 0.5, 0.2567], ["Ir", "1a", 0, 0, 0], ["Ir", "1b", 0.5, 0.5, 0], ["Ir", "2g", 0, 0.5, 0.6353], ["Cu", "1c", 0.5, 0.5, 0.5], ["Si", "1d", 0, 0, 0.5], ["Si", "2g", 0, 0.5, 0.8747]]}}, "values": {"formation_energy_eV_per_atom": -0.952, "energy_above_hull_meV_per_atom": 41, "cohesive_energy_eV_per_atom": 6.38, "band_gap_eV": 0.0, "states_at_fermi_level_per_eV_per_atom": 0.53, "unenhanced_sommerfeld_coefficient_mJ_per_K2_per_mol_of_atoms": 1.25, "density_g_per_cm3": 11.28, "volume_Å3_per_atom": 17.58, "magnetic_order": "none", "formation_energy_with_spin_orbit_eV_per_atom": -0.939, "band_gap_with_spin_orbit_eV": 0.0, "states_at_fermi_level_with_spin_orbit_per_eV_per_atom": 0.54, "dimensions_of_bonding": 3, "is_polar": false, "nearest_neighbours_Å": {"Ir–Si": 2.43, "Ir–Cu": 2.49, "La–Ir": 3.14}, "neighbours": {"La": "8 Ir (4 at 3.14 and 4 at 3.33 Å), 2 Cu at 3.22 Å and 6 Si (2 at 3.22 and 4 at 3.24 Å) [1 more Si at 3.86 Å]", "Ir1 and Ir2": "4 Si at 2.44 Å, 4 Ir at 2.95 Å and 4 La at 3.33 Å", "Ir3": "3 Si (1 at 2.43 and 2 at 2.49 Å), 2 Cu at 2.49 Å and 4 La at 3.14 Å", "Cu": "4 Ir at 2.49 Å, 4 Si at 2.95 Å and 4 La at 3.22 Å", "Si1": "4 Ir at 2.49 Å, 4 Cu at 2.95 Å and 4 La at 3.22 Å [distorted cuboctahedron]", "Si2": "5 Ir (1 at 2.43 and 4 at 2.44 Å) and 4 La at 3.24 Å [1 more La at 3.86 Å]"}, "shortest_distances_of_other_pairs_Å": {"Si–Si": 3.88}, "lowest_mixture_of_other_formulas": [{"formula": "LaIr2Si2", "space_group": "I4/mmm", "share_of_atoms": 0.5, "formation_energy_eV_per_atom": -1.125, "structure_is_from": "the Materials Project"}, {"formula": "LaIr2Si", "space_group": "I4_1/amd", "share_of_atoms": 0.4, "formation_energy_eV_per_atom": -1.075, "structure_is_by_analogy": true}, {"formula": "Cu", "share_of_atoms": 0.1}], "energy_above_that_mixture_meV_per_atom": 41}, "notes_on_the_results": {"notes": ["No lower state came from starting with parallel or opposed spins."]}, "run_times": {"relaxation_and_ground_state": ["The learned potential PET-MAD, first guess at the structure, which DFT may not use (10 atoms): 10 s on 4 vCPUs (AMD EPYC).", "Our DFT code, r²SCAN single point, 10 runs: from 11 s (10 atoms, 216 k-points, light settings) to 47 s (20 atoms, 98 k-points, spin-polarised, light settings) on 4 vCPUs (AMD EPYC), summing to 4.1 min.", "Our DFT code, r²SCAN single point, 2 runs (20 atoms, 108 k-points, spin-polarised, light settings): 20 to 23 s each on 16 vCPUs (AMD EPYC).", "Our DFT code, r²SCAN relaxation (10 atoms, 256 k-points, 5 steps): 14 s on 16 vCPUs (AMD EPYC).", "Our DFT code, r²SCAN single point with band energies (10 atoms, 256 k-points, bands at 126 k-points): 12 s on 16 vCPUs (AMD EPYC).", "Our DFT code, r²SCAN single point with density of states (10 atoms, 147 k-points, 1,176-point k-mesh for the density of states): 25 s on 4 vCPUs (AMD EPYC).", "Our DFT code, r²SCAN+SOC single point with density of states (10 atoms, 147 k-points, 1,176-point k-mesh for the density of states): 35 s on 16 vCPUs (AMD EPYC).", "Together these used 47 vCPU-minutes."]}}